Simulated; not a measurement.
{"formula": "C13H14Cl2N4OZn", "space_group": "P2/c", "property": "effective masses", "method": {"name": "r²SCAN+rVV10 without spin–orbit coupling or phonons, as the bare bands' conductivity masses, averaged over each edge's carriers at 300 K", "program": "The DFT code and BoltzTraP2 26.3.1"}, "notes": ["A carrier's mass is the harmonic mean over directions.", "The distance to the next band is the least at one k-point, among the states within 0.1 eV of the edge.", "Values are capped at 50 mₑ. A heavier mass is only rough, and the interpolation's noise can make it far too light.", "Coordinates of k are in the reciprocal axes of the conventional cell.", "The remaining notes are on the crystal's structure and ground state.", "The gap in r²SCAN+rVV10 is typically 20 to 30% too narrow, by our tests."], "caution": "Some of these results are doubtful; see the notes after them.", "structure": {"cell": {"a": 12.149, "b": 4.562, "c": 15.003, "beta": 122.18}, "sites": [["Zn", "2e", 0, 0.0278, 0.25], ["C", "2f", 0.5, 0.3362, 0.25], ["C", "4g", 0.1724, 0.367, 0.4446], ["C", "4g", 0.242, 0.3596, 0.3283], ["C", "4g", 0.2688, 0.4346, 0.0104], ["C", "4g", 0.2724, 0.3248, 0.1067], ["C", "4g", 0.3402, 0.4423, 0.8889], ["C", "4g", 0.3528, 0.3362, 0.9807], ["O", "2f", 0.5, 0.6099, 0.25], ["N", "4g", 0.1585, 0.2689, 0.3551], ["N", "4g", 0.3916, 0.18, 0.1835], ["H", "4g", 0.1027, 0.2855, 0.4629], ["H", "4g", 0.1923, 0.1703, 0.0823], ["H", "4g", 0.2268, 0.2686, 0.2561], ["H", "4g", 0.2532, 0.4913, 0.6433], ["H", "4g", 0.4039, 0.3702, 0.8631], ["H", "4g", 0.3978, -0.0423, 0.1868], ["H", "4g", 0.4279, 0.1778, 0.0295], ["Cl", "4g", 0.0599, 0.1756, 0.6463]], "relaxed_in": "r²SCAN+rVV10", "starting_structure": "a measured one from the Crystallography Open Database"}, "values": {"electron_mass_mₑ": 4.6, "electron_masses_by_direction_mₑ": {"at 5° from the normal to the bc plane": 1.9, "along b": 9.5, "at 5° from c": "over 50"}, "electron_density_of_states_mass_mₑ": 7.1, "effective_density_of_conduction_states_at_300_K_per_cm3": 4.7e+20, "conduction_bottom_at": "near k = (0, 0.06, 0)", "distance_to_the_next_conduction_band_eV": 0.0, "hole_mass_mₑ": 13, "hole_masses_by_direction_mₑ": {"at 15° from the normal to the bc plane": 7.5, "along b": 17, "at 15° from c": 25}, "hole_density_of_states_mass_mₑ": 12, "effective_density_of_valence_states_at_300_K_per_cm3": 1e+21, "valence_top_at": "near k = (0, 0.06, 0)", "distance_to_the_next_valence_band_eV": 0.0}, "ground_state": {"method": "r²SCAN+rVV10", "program": "dft", "energy_above_hull_meV_per_atom": 174, "magnetic_order": "none"}, "notes_on_the_results": {"notes": ["Electrons, whose edge lies at a point near k = (0, 0.06, 0): 1.86 mₑ at 5° from the normal to the bc plane, 9.46 along b and 70 at 5° from c, with a harmonic mean of 4.57. Their density-of-states mass, with all bands and valleys, is 7.05 mₑ. At the edge's own wavevector, the next band lies 0.16 eV higher. Among the states within 0.1 eV of the edge, that vertical distance falls to zero.", "The remaining notes are on the crystal's structure and ground state.", "Its volume ends 5% smaller than in the measured structure from which it began. The calculation leaves out thermal and zero-point expansion."], "on_the_method": {"known_error": "We have no test on bands as narrow as its electrons' and holes', whose masses depend strongly on the functional, and whose real carriers often hop as small polarons."}}, "run_times": {"this_property": ["r²SCAN+rVV10 single point with band energies, 7 runs (70 atoms, 16 k-points): from 11 s (bands at 2 k-points) to 67 s (bands at 320 k-points) on 16 vCPUs (AMD EPYC), summing to 4.9 min.", "BoltzTraP2, band interpolation and Boltzmann transport (70 atoms, 12 bands, 579 irreducible k-points): 13 s on 4 vCPUs (AMD EPYC).", "Together these used 80 vCPU-minutes."]}}